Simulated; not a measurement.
{"formula": "Ga2CrTe4", "space_group": "P-3m1", "property": "relaxed structure and formation energy", "method": {"name": "r²SCAN+rVV10", "program": "dft", "known_error": "On layered crystals in our tests, it missed measured formation enthalpies by 0.08 eV per atom and volumes by 1.9% on average. Its competing phases and elements may have used any of our builds. Put on one zero, their energies agreed within 0.13 meV per atom in nine of ten, but about one magnetic run in fifty ended in another state."}, "notes": ["A learned potential took the relaxation's first steps, and DFT finished it. No distortion of lower symmetry was looked for, except any that an order of spins or orbitals brings, so the crystal may be unstable against one.", "The values with spin–orbit coupling rest on a further run, with no atom moved and the spins started along c. All the others leave it out.", "The hull is built from a list of measured and predicted phases of these elements, in the same method. Most of those were relaxed by a learned potential and then loosely by DFT, which in a few left the potential's cell as it was.", "In our tests the cohesive energies of 22 transition metals missed by 0.4 eV per atom on average, and a compound carries its elements' errors in proportion.", "The states at the Fermi level are averaged over about 0.1 eV.", "A label such as Te1 counts that element's sites, in the structure's order.", "r²SCAN+rVV10 can give a metal moments that are too large, or that the real one lacks, and can choose the wrong order."], "caution": "Some of these results are doubtful; see the notes after them.", "structure": {"cell": {"a": 4.144, "c": 13.867}, "sites": [["Ga", "2d", "1/3", "2/3", 0.2912], ["Cr", "1a", 0, 0, 0], ["Te", "2d", "1/3", "2/3", 0.1031], ["Te", "2d", "1/3", "2/3", 0.6215]], "relaxed_in": "r²SCAN+rVV10", "before_relaxation": {"source": "a calculated one, made by putting other elements into a structure from the Materials Project or the Crystallography Open Database and relaxing it with the learned potential PET-OMat", "space_group": "P-3m1", "cell": {"a": 4.199, "c": 14.534}, "sites": [["Ga", "2d", "1/3", "2/3", 0.2782], ["Cr", "1a", 0, 0, 0], ["Te", "2d", "1/3", "2/3", 0.0944], ["Te", "2d", "1/3", "2/3", 0.6376]]}}, "values": {"formation_energy_eV_per_atom": -0.375, "energy_above_hull_meV_per_atom": 43, "cohesive_energy_eV_per_atom": 3.21, "band_gap_eV": 0.0, "states_at_fermi_level_per_eV_per_atom": 0.35, "unenhanced_sommerfeld_coefficient_mJ_per_K2_per_mol_of_atoms": 0.83, "density_g_per_cm3": 5.65, "volume_Å3_per_atom": 29.47, "magnetic_order": "ferromagnetic", "kind_of_order_is_decided_in_this_method": false, "net_moment_μB_per_formula_unit": 3.74, "formation_energy_with_spin_orbit_eV_per_atom": -0.368, "band_gap_with_spin_orbit_eV": 0.0, "states_at_fermi_level_with_spin_orbit_per_eV_per_atom": 0.37, "dimensions_of_bonding": 2, "is_polar": false, "nearest_neighbours_Å": {"Ga–Te": 2.61, "Cr–Te": 2.79}, "neighbours": {"Ga": "4 Te (1 at 2.61 and 3 at 2.68 Å) [GaTe₄ tetrahedron, angles 101 to 117°]", "Cr": "6 Te at 2.79 Å [CrTe₆ octahedron, angles 84 to 96°]", "Te1": "1 Ga at 2.61 Å and 3 Cr at 2.79 Å", "Te2": "3 Ga at 2.68 Å"}, "lowest_mixture_of_other_formulas": [{"formula": "GaCrTe3", "space_group": "Pnma", "share_of_atoms": 0.714, "formation_energy_eV_per_atom": -0.42, "structure_is_by_analogy": true}, {"formula": "GaTe", "space_group": "C2/m", "share_of_atoms": 0.286, "formation_energy_eV_per_atom": -0.416, "structure_is_from": "the Materials Project"}], "energy_above_that_mixture_meV_per_atom": 43}, "notes_on_the_results": {"notes": ["Through its 4 Te, Ga shares corners with 6 Ga (Ga–Te–Ga 101°) and 3 Cr. Through its 6 Te, Cr shares edges with 6 Cr, and corners with 6 Ga.", "The strongest bonds, judged by their lengths, form layers, and the shortest contact between those is Te–Te at 4.13 Å.", "The formation energy is relative to α-Ga, antiferromagnetic bcc Cr and trigonal Te.", "Another structure of this formula, one built by analogy in space group Pnma, lies 6 meV per atom above the crystal.", "The magnetic order is undecided, since the lowest states are too close to rank with confidence."]}, "run_times": {"relaxation_and_ground_state": ["r²SCAN+rVV10 single point, 8 runs (spin-polarised): from 7 s (7 atoms, 225 k-points, light settings) to 1.7 min (28 atoms, 72 k-points, light settings) on 4 vCPUs, summing to 2.8 min.", "r²SCAN+rVV10 single point, 3 runs (14 atoms, spin-polarised, light settings): from 3 s (150 k-points) to 4 s (96 k-points) on one H100 GPU, summing to 11 s.", "r²SCAN+rVV10 single point, 4 runs (spin-polarised, light settings): from 5 s (7 atoms, 144 k-points) to 15 s (28 atoms, 72 k-points) on 16 vCPUs (AMD EPYC), summing to 41 s.", "r²SCAN+rVV10 relaxation (7 atoms, 225 k-points, spin-polarised, 9 steps): 5 s on one H100 GPU.", "r²SCAN+rVV10 relaxation, 2 runs (spin-polarised): 18 s (7 atoms, 576 k-points, 5 steps) and 20 s (14 atoms, 288 k-points, 4 steps) on 16 vCPUs (AMD EPYC).", "r²SCAN+rVV10 single point with band energies (7 atoms, 576 k-points, bands at 146 k-points, spin-polarised): 19 s on 16 vCPUs (Intel Xeon).", "r²SCAN+rVV10 single point with density of states (7 atoms, 144 k-points, 1,152-point k-mesh for the density of states, spin-polarised): 16 s on 4 vCPUs (AMD EPYC 9R45).", "r²SCAN+rVV10+SOC single point with density of states (7 atoms, 144 k-points, 1,152-point k-mesh for the density of states): 77 s on 16 vCPUs (AMD EPYC).", "Together these used 59 vCPU-minutes and 16 s of an H100."]}}